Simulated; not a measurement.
{"material": "amorphous La₃₀Zr₂₉Al₂₄Hf₁₇ oxide", "nominal_atomic_percent": {"Al": 8.79, "Hf": 6.23, "La": 10.99, "O": 63.37, "Zr": 10.62}, "how_its_cells_were_made": "The learned potential PET-MAD-S 1.6 cooled 6 melts of about 101 atoms (starting temperature 3800 to 4500 K) at 84 to 98 K/ps, with its pressure corrected to DFT's, to 45% of their starting temperature, and then to 300 K in a few ps. VASP, in r²SCAN+rVV10 without spin, then relaxed each glass's atoms and volume at 0 K. Springs kept the hot anions from pairing. So fast a quench leaves more disorder than a real glass has, and the composition may really crystallise or unmix.", "cell": "Number 6 of 6. One cell's values scatter about the glass's.", "atoms_in_the_cell": {"Al": 9, "Hf": 7, "La": 11, "O": 64, "Zr": 10}, "structure": {"method": "A learned potential's quench, last relaxed in r²SCAN+rVV10 by our DFT code.", "cubic_cell_side_angstrom": 11.094, "positions_angstrom": {"Al": [[0.2, 10.65, 3.25], [3.28, 3.18, 1.05], [8.31, 6.52, 0.29], [10.77, 8.29, 10.71], [6.34, 2.16, 0.74], [2.8, 6.04, 2.49], [8.68, 3.22, 10.33], [2.38, 1.61, 3.4], [0.51, 7.92, 3.76]], "Hf": [[5.68, 10.53, 10.43], [0.17, 0.39, 6.99], [2.1, 2.36, 9.16], [5.57, 7.28, 10.34], [0.09, 7.81, 7.15], [5.72, 9.42, 7.05], [0.26, 1.02, 0.36]], "La": [[9.16, 2.54, 3.42], [1.81, 5.8, 10.18], [2.81, 9.13, 8.86], [2.95, 9.58, 5.15], [7.88, 1.49, 7.31], [5.78, 0.68, 3.61], [8.63, 9.88, 5.01], [8.6, 6.17, 5.03], [6.28, 4.99, 2.37], [3.05, 6.06, 6.33], [2.89, 9.11, 1.26]], "O": [[5.0, 3.32, 0.44], [0.74, 0.82, 9.49], [7.55, 8.57, 7.16], [8.16, 1.09, 4.85], [2.03, 2.27, 0.15], [11.05, 4.03, 2.42], [10.69, 10.15, 0.23], [6.64, 6.82, 0.95], [7.8, 7.24, 9.68], [10.73, 6.33, 3.82], [9.89, 8.07, 5.7], [9.86, 2.29, 0.11], [7.39, 9.82, 2.73], [6.7, 10.84, 8.46], [5.41, 8.97, 0.61], [10.21, 9.11, 3.14], [8.96, 3.63, 8.62], [1.39, 0.6, 2.25], [9.89, 4.09, 5.21], [3.67, 10.55, 10.47], [4.24, 7.01, 2.4], [7.13, 2.66, 2.18], [10.73, 6.31, 10.94], [6.91, 5.7, 6.7], [4.48, 9.68, 3.2], [9.67, 5.93, 7.48], [1.4, 7.69, 5.37], [9.92, 0.46, 2.33], [3.29, 4.09, 9.56], [5.39, 8.81, 9.08], [0.76, 3.8, 8.89], [8.65, 5.61, 1.98], [2.59, 5.32, 4.06], [3.68, 2.38, 2.55], [9.4, 10.65, 7.52], [7.07, 4.2, 4.37], [1.54, 9.39, 3.32], [1.07, 4.85, 6.34], [1.36, 7.07, 2.19], [1.22, 2.52, 4.29], [6.58, 3.49, 7.89], [5.75, 5.54, 9.3], [6.24, 10.17, 5.32], [8.14, 4.88, 10.64], [1.71, 6.97, 8.07], [7.83, 10.03, 10.72], [4.17, 1.94, 8.64], [4.04, 3.86, 6.37], [3.37, 0.83, 4.68], [1.88, 1.59, 7.2], [7.09, 2.37, 10.27], [1.42, 8.39, 10.65], [2.76, 4.84, 1.23], [10.23, 8.42, 8.98], [4.04, 10.72, 7.11], [10.18, 2.05, 6.96], [9.32, 7.98, 0.77], [6.76, 7.02, 3.77], [4.23, 8.12, 6.57], [1.07, 9.62, 7.27], [0.04, 11.03, 5.03], [5.79, 1.92, 5.88], [3.65, 7.23, 10.47], [5.78, 0.57, 0.99]], "Zr": [[0.76, 4.4, 4.38], [3.86, 1.58, 6.59], [7.84, 5.47, 8.5], [8.96, 9.9, 1.41], [5.98, 3.98, 6.03], [10.61, 5.82, 1.83], [5.2, 3.56, 9.44], [10.59, 4.01, 7.33], [5.88, 8.35, 2.59], [8.38, 9.31, 8.8]]}}, "density": {"method": "The volume that VASP's r²SCAN+rVV10 gave after the learned potential's quench.", "known_error": "It was 4% from the measured density (root mean square) in 45 oxide glasses and dense films.", "g_per_cm3": 6.03}, "thermal_conductivity": {"method": "Calculated by the harmonic theory of Allen and Feldman, in r²SCAN+rVV10 without spin, by our plane-wave PAW DFT code. That relaxed the cell's atoms again at its volume, to 0.003 eV/Å, and found its force constants by perturbation theory, at 500 eV and Γ. They were interpolated to 4×4×4 wavevectors, with the long-ranged forces of the Born charges. A mode's diffusivity sums its couplings to the others by the heat flux, and we gave that sum's delta function a Gaussian's standard deviation of 1.1 meV, which is four spacings of the lower half of the modes. The modes have Bose–Einstein statistics, and the structure is frozen at every temperature. Anharmonicity, the long free paths of sound waves, any electrons' heat and a film's interfaces are left out.", "known_error": "It usually reads low, and it failed its check on films. For about 55 bulk oxide glasses at room temperature, it gave a median 0.8 of the measured value, and 0.65 to 1.1 for eight in ten. About a quarter of those were measured as diffusivities, which we multiplied by our own heat capacities. For 19 oxide and nitride films the median was 0.8 too, but that range was 0.5 to 1.6, and it predicted the changes between one laboratory's films no better than assuming none. In–Zn and In–Ga–Zn oxides read 0.45 to 0.75, and no oxide of Hf or Zr could be checked. Other temperatures are nearly unchecked, and the cold values can be much lower still, as Si₃N₄'s was at 100 K.", "at_300_k_w_per_m_k": 0.83, "along_x_y_and_z_at_300_k_w_per_m_k": [0.877, 0.8, 0.814], "by_temperature_w_per_m_k": {"100 K": 0.411, "150 K": 0.573, "200 K": 0.69, "250 K": 0.772, "300 K": 0.83, "400 K": 0.902, "500 K": 0.942, "600 K": 0.965}}, "dielectric_response": {"method": "Perturbation theory in r²SCAN+rVV10 by our DFT code, on a shifted 2×2×2 mesh, with the ions' part from the harmonic modes at Γ. One soft mode can dominate that part in a cell.", "known_error": "These weren't themselves checked against measurements. In 356 oxide cells both constants were a median 2% above those of a method in VASP, whose static constant erred by about 25% against measured oxides. That one was 1.6 to 1.8 times too high for five of nine films with much La or Zr, and only 0.4 to 0.6 of the four highest measured constants, those of Nb₂O₅, SrTa₂O₆, LaLuO₃ and a bismuth borate.", "electronic_dielectric_constant": 4.02, "static_dielectric_constant": 19.6, "mean_born_charges_e": {"Al": 2.91, "Hf": 4.84, "La": 4.18, "O": -2.41, "Zr": 4.84}}, "run_times": ["r²SCAN+rVV10 relaxation, perturbation theory with a field and Allen–Feldman sums in our DFT code (101 atoms): 660 s on 16 vCPUs (AMD EPYC)."]}